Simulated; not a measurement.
{"formula": "Hf4Co7Si6", "space_group": "Im-3m", "property": "magnetic ground state among collinear orders", "method": {"name": "r²SCAN", "program": "dft", "known_error": "On metals of V to Ni other than oxides and halides in our tests, it told rightly whether a magnet has a net moment or is an antiferromagnet in 82 of 96, made strong magnets' net moments 14% too large on average, and gave moments to 13 of 22 that have no magnetic order. Its competing phases and elements may have used any of our builds. Put on one zero, their energies agreed within 0.13 meV per atom in nine of ten, but about one magnetic run in fifty ended in another state."}, "notes": ["The moments are spins alone, and a site's is that within a sphere whose radius is about 0.4 of its atom's shortest bond.", "A label such as Co1 counts that element's sites, in the structure's order.", "The values with spin–orbit coupling rest on a further run, with no atom moved and the spins started along c. All the others leave it out.", "The polarisation is averaged over about 0.1 eV.", "Moments that are too large can reverse the polarisation's sign, as they do in iron.", "In our tests r²SCAN made most magnetic metals' net moments too large, a few by over half. A weak moment can be several times too large, and even a large one may not be real."], "caution": "Some of these results are doubtful; see the notes after them.", "structure": {"cell": {"a": 7.643}, "sites": [["Hf", "8c", 0.25, 0.25, 0.25], ["Co", "2a", 0, 0, 0], ["Co", "12d", 0.25, 0, 0.5], ["Si", "12e", 0.3255, 0, 0]], "relaxed_in": "r²SCAN", "starting_structure": "a calculated one from the Open Quantum Materials Database"}, "values": {"magnetic_order": "ferromagnetic", "kind_of_order_is_decided_in_this_method": true, "net_moment_μB_per_formula_unit": 0.85, "magnetisation_T": 0.044, "site_moments_μB": {"Co1": 0.28, "Co2": 0.11}, "spin_polarisation_at_fermi_level_percent": 57, "with_spin_orbit": {"sizes_of_spin_moments_μB": {"Co": {"from": 0.1, "to": 0.28}}, "net_spin_moment_μB_per_formula_unit": 0.77}, "without_it_on_the_same_k_points": {"sizes_of_spin_moments_μB": {"Co": {"from": 0.11, "to": 0.29}}, "net_spin_moment_μB_per_formula_unit": 0.81}, "list_of_orders": [{"order": "parallel spins", "energy_meV_per_magnetic_atom": 0}, {"order": "spins opposed in all of the Co1–Co1 pairs at 6.62 Å", "energy_meV_per_magnetic_atom": 12.5}, {"order": "no moments", "energy_meV_per_magnetic_atom": 15.8}]}, "ground_state": {"method": "r²SCAN", "program": "dft", "energy_above_hull_meV_per_atom": 0}, "notes_on_the_results": {"notes": ["By their coarse meshes of k-points, the list's energies can be several meV off.", "DFT often gives a metal weak moments that the real one lacks, so this one's may not be real.", "This is the lowest state found from five collinear starts. The list's distances and energies, per magnetic atom, are from rougher runs with fewer k-points, on the structure relaxed from parallel spins. With the full k-points, and relaxed only where that promised a gain, the best other state lies 11.2 meV per magnetic atom higher. The atoms that count as magnetic here are 1/7 of the Co.", "The minority spin has a gap of 0.58 eV, with the Fermi level within 0.05 eV of its upper edge."]}}